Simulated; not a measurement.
{"formula": "SnO2", "space_group": "P4_2/mnm", "property": "point defect", "of": {"defect": "F on O's site"}, "method": {"name": "DD-RSH-CAM supercell at one k-point, with the atoms relaxed from where r²SCAN left them after a search in PBEsol, and corrected for its size, with r²SCAN's changes of energy in a larger supercell of 144 atoms", "program": "VASP 6.6.1, with our DFT code for the band gap and the permittivities, and pydefect 0.10.1 for the correction", "known_error": "Seventeen donors' levels were 0.19 eV from measured ones on average, but the six deeper than 0.1 eV were 0.4 off and the worst 1.7; those tests had no larger supercell and no relaxation in the hybrid."}, "notes": ["Charges from +1 to −1 were calculated, in a supercell of 72 atoms whose images lie 9.5 Å apart. There, at one mean-value k-point, away from Γ, VASP relaxed eight defect structures with PBEsol, and then, with r²SCAN, the best at each charge that the defect held. A relaxation stops, often at its first step in the second functional, once it is predicted to gain under 4 meV more in the first or 8 meV in the second, and that gain is counted. One that runs out of steps may have up to 50 meV left. The size correction (after Kumagai and Oba) uses a static permittivity of 9.6 to 11.9 by axis.", "A DX centre isn't ruled out, since the search has missed that deep state of charge −1 in other such donors. Only the nearest neighbours are listed, so longer bonds may be left out.", "The remaining notes are on the crystal's structure and ground state.", "The gap of an oxide of Zn, Cd, In or tetravalent Sn in r²SCAN is often half the real one."], "caution": "Some of these results are doubtful; see the notes after them.", "values": {"host_band_gap_eV": 4.15, "stable_charges": [1, 0], "transition_levels": [{"charges": "+1/0", "above_valence_band_eV": 4.12, "below_conduction_band_eV": 0.03, "kind": "shallow donor"}]}, "structure": {"cell": {"a": 4.76, "c": 3.201}, "sites": [["Sn", "2a", 0, 0, 0], ["O", "4f", 0.3059, 0.3059, 0]], "relaxed_in": "r²SCAN", "starting_structure": "a measured one from the Crystallography Open Database"}, "ground_state": {"method": "r²SCAN", "program": "our DFT code", "energy_above_hull_meV_per_atom": 0, "magnetic_order": "none"}, "notes_on_the_results": {"notes": ["VASP then relaxed the perfect cell and two of the defect's structures in DD-RSH-CAM, on the same lattice. The perfect cell's atoms hardly moved. The valence-band top is the perfect cell's highest level, moved by r²SCAN's step from its k-point to the true top. The gap of 4.15 eV is DD-RSH-CAM's by our DFT code on r²SCAN's structure, plus the 0.01 eV by which relaxing widened it at the cell's k-point. These values leave out spin–orbit coupling, which hardly changes the ground state's gap. DD-RSH-CAM's share of exact exchange falls from 100% at short range to 24% at long range, which is the inverse of the crystal's electronic permittivity, and is half way between at 0.3 Å.", "With r²SCAN, VASP also relaxed the states that are stable or nearly so in a larger supercell, of 144 atoms whose images lie 13.5 Å apart, and corrected them likewise. That changed their energies by 0.00 eV at +1. DD-RSH-CAM wasn't run in that cell, and its energies at those charges are given the same changes.", "As the Fermi level rises through the gap, the defect's charge goes from +1 to 0. (+1/0) is shallow: no deeper state of its electron was found, and a hydrogen-like model with a calculated band mass of 0.22 free-electron masses binds it by roughly 0.025 eV. No negative state was found to be stable in the gap.", "Counting from the valence-band top, the study from r²SCAN's energies, in HSE06's gap of 2.8 eV, has (+1/0) shallow, about 0.025 eV from the conduction-band bottom by a hydrogen-like model.", "At a charge of +1, it has 3 Sn at 2.20 Å and 1 O at 2.57 Å, where O had 3 Sn at 2.06 Å and 1 O at 2.60 Å.", "In DD-RSH-CAM some of the charge is in a band at a charge of 0, so that state is left out.", "The defect's own relaxation in DD-RSH-CAM gained 0.01 eV at +1.", "These further numbers aren't settled. A state at a charge of 0 isn't counted, since some of the charge is in a band. If it is counted, then by DD-RSH-CAM's own states, at +1 and 0, (+1/0) lies 0.36 eV inside the conduction band. The energy of so spread an electron depends on the cell. At its one k-point, the perfect crystal's lowest empty level lies 1.06 eV above the conduction-band bottom, and the electron gains up to 0.45 eV by exchange with itself.", "A shallow level's depth isn't the hybrid's own, since the model takes its mass and permittivity from the study in r²SCAN. In our tests on nine oxides of Zn, Cd or main-group metals, DD-RSH-CAM's gap was always wider than the measured one, by 0.7 eV on average. So this gap may be too wide, and levels may lie nearer one edge or both than is given."]}, "run_times": {"this_property": ["Our DFT code, r²SCAN DFPT permittivity and Born charges with their ground state (6 atoms, 192 k-points, further k-points of its own for the field's response): 23 s on 4 vCPUs (Intel Xeon 6975P-C).", "Our DFT code, RPA@r²SCAN dielectric matrix at one q-point with its ground state (6 atoms, 8 k-points, 651 empty bands, 150 eV screening cutoff): 4 s on 4 vCPUs (AMD EPYC).", "Our DFT code, DD-RSH-CAM single point (6 atoms, 175 k-points): 8 s on 16 vCPUs (AMD EPYC).", "Our DFT code, r²SCAN single point (6 atoms, 175 k-points): 2 s on 4 vCPUs (AMD EPYC).", "Our DFT code, HSE06 single point (6 atoms, 175 k-points): 9 s on 16 vCPUs (AMD EPYC).", "Our DFT code, r²SCAN single point with band energies (6 atoms, 250 k-points, bands at 4 k-points): 5 s on 4 vCPUs (AMD EPYC).", "Our DFT code, r²SCAN DFPT Γ-point phonons, permittivity and Born charges with their ground state (6 atoms, 192 k-points, further k-points of its own for the field's response): 4 s on one H100 GPU.", "pydefect, finite-size charge corrections, 9 runs: 2 s each on 4 vCPUs, summing to 18 s.", "Its runs, timed or not, include those on the perfect crystal, and the semilocal search for the defect's structures."]}}